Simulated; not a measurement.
{"formula": "Hf3N4", "space_group": "C2/m", "property": "point defect", "of": {"defect": "P on N's site", "site": ["N", "4i", 0.3799, 0, 0.1098]}, "method": {"name": "HSE06 supercell at one k-point, with the atoms held where r²SCAN left them after a search in PBEsol, and corrected for its size", "program": "VASP 6.6.1, with our DFT code for the band gap and the permittivities, and pydefect 0.10.1 for the correction"}, "notes": ["No charge more positive than +4 was calculated, though it may reach one, so a level may be missing. An electron that might trap itself beside it wasn't sought. Only the nearest neighbours are listed, so longer bonds may be left out.", "The remaining notes are on the crystal's structure and ground state.", "The gap in r²SCAN is typically 20 to 30% too narrow, by our tests."], "caution": "Some of these results are doubtful; see the notes after them.", "structure": {"cell": {"a": 10.579, "b": 3.201, "c": 5.631, "beta": 105.48}, "sites": [["Hf", "2a", 0, 0, 0], ["Hf", "4i", 0.2272, 0, 0.7262], ["N", "4i", 0.1547, 0, 0.3401], ["N", "4i", 0.3799, 0, 0.1098]], "relaxed_in": "r²SCAN", "starting_structure": "a calculated one from the Open Quantum Materials Database"}, "values": {"host_band_gap_eV": 1.89, "stable_charges": null, "transition_levels": [{"charges": "+4/0", "above_valence_band_eV": null, "below_conduction_band_eV": null}]}, "ground_state": {"method": "r²SCAN", "program": "our DFT code", "energy_above_hull_meV_per_atom": 0, "magnetic_order": "none"}, "notes_on_the_results": {"notes": ["Charges from +4 to −2 were calculated, in a supercell of 63 atoms whose images lie 9.6 Å apart. There, at one mean-value k-point, away from Γ, VASP relaxed 25 defect structures with PBEsol, and then, with r²SCAN, the best at each charge that the defect held. A relaxation stops, often at its first step in the second functional, once it is predicted to gain under 4 meV more in the first or 8 meV in the second, and that gain is counted. One that runs out of steps may have up to 50 meV left. The size correction (after Kumagai and Oba) uses a static permittivity of 31 to 64 by axis. Of two sites it is on the one that is lowest at a charge of 0, by 0.23 eV in PBEsol. Its other charges were started only there, and on another site its levels may differ.", "VASP then ran HSE06 on five of the defect's structures and on the perfect cell, with the atoms held. Those are the states that were stable in r²SCAN or might become so, and the hybrid hasn't tested any other charge. The valence-band top is the perfect cell's highest level, moved by r²SCAN's step from its k-point to the true top, and the gap of 1.9 eV is HSE06's by our DFT code. These values leave out spin–orbit coupling, which hardly changes the ground state's gap.", "As the Fermi level rises through the gap, the defect's charge seems to go from +4 to 0. (+4/0) isn't settled: at a charge of +3, its electron might trap itself in so polar a crystal, and no distortion that would trap it was calculated. Whatever that state's energy, the charges +4 and +2 cross 1.50 eV above the valence-band top and 0.39 eV below the conduction-band bottom. The charge of 0 may not be stable at all, since the state at a charge of +3 may lie lower. No negative state was found to be stable in the gap.", "Counting from the valence-band top, the study from r²SCAN's energies, in the same gap, has (+4/0) unsettled at 1.20 eV.", "At a charge of 0, it has 4 Hf at 2.45 Å and 2 N at 2.95 Å, where N had 5 Hf at 2.23 to 2.33 Å (of which 1 Hf is now 2.99 Å away), and lies 0.6 Å off the site. At a charge of +4, it has 2 N at 1.77 Å, where N had 5 Hf at 2.23 to 2.33 Å (of which 5 Hf are now 2.82 to 4.41 Å away), and lies 1.9 Å off the site.", "These further numbers aren't settled. By HSE06's own states, at +4, +3, +2, +1 and 0, (+4/0) lies 0.61 eV below the conduction-band bottom, and (+4/+3) lies 0.18 eV inside the conduction band."], "on_the_method": {"known_error": "This sort of defect wasn't checked systematically, but donors' levels deeper than 0.1 eV were 0.3 eV from measured ones on average, and anion vacancies' 0.5 eV."}}, "run_times": {"this_property": ["Our DFT code, r²SCAN single point (7 atoms, 108 k-points): 7 s on 4 vCPUs (Intel Xeon).", "Our DFT code, HSE06 single point with band energies (7 atoms, 196 k-points, bands at 4 k-points): 2.3 min on 16 vCPUs (Intel Xeon).", "Our DFT code, r²SCAN single point with band energies (7 atoms, 225 k-points, bands at 4 k-points): 10 s on 4 vCPUs (Intel Xeon).", "Our DFT code, r²SCAN DFPT Γ-point phonons, permittivity and Born charges with their ground state (7 atoms, 240 k-points, further k-points of its own for the field's response): 59 s on 16 vCPUs (AMD EPYC).", "pydefect, finite-size charge corrections, 28 runs: 2 to 4 s each on 4 vCPUs, summing to 87 s.", "Its runs, timed or not, include those on the perfect crystal, and the semilocal search for the defect's structures."]}}